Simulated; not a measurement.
{"formula": "InTaS2", "space_group": "P6_3/mmc", "property": "plasma frequency and Fermi velocity", "method": {"name": "r²SCAN+rVV10", "program": "The DFT code and BoltzTraP2 26.3.1", "known_error": "In our tests on 28 metals, its plasma frequencies missed the measured ones by 13% in the median and were mostly too high, most of all in the magnets Fe and FeSn, at 1.7 and 2.6 times the measured."}, "notes": ["BoltzTraP2 interpolated the bands from 735 irreducible k-points. The sums over the Fermi surface are at 300 K, without spin–orbit coupling. The plasma frequency is Drude's, unscreened. All electrons are taken to have one mean free path λ, which isn't calculated. Correlations that make electrons heavier are left out."], "values": {"plasma_frequency_eV": 3.12, "rms_fermi_velocity_1e5_m_per_s": 4.46, "resistivity_times_mean_free_path_1e-16_ohm_m2": 24.2, "lowest_plasma_frequency_eV": 2.54, "highest_plasma_frequency_eV": 3.37, "resistivity_times_mean_free_path_along_best_axis_1e-16_ohm_m2": 20.6, "resistivity_times_mean_free_path_along_worst_axis_1e-16_ohm_m2": 37.1}, "structure": {"cell": {"a": 3.32, "c": 16.821}, "sites": [["In", "2a", 0, 0, 0], ["Ta", "2b", 0, 0, 0.25], ["S", "4f", "1/3", "2/3", 0.1572]], "relaxed_in": "r²SCAN+rVV10", "starting_structure": "a calculated one from the Materials Project"}, "ground_state": {"method": "r²SCAN+rVV10", "program": "dft", "energy_above_hull_meV_per_atom": 41, "magnetic_order": "none"}, "notes_on_the_results": {"notes": ["The plasma frequency is 3.37 eV in the ab plane and 2.54 along c, with a root mean square of 3.12.", "The resistivity times λ is 20.6 × 10⁻¹⁶ Ω m² in the ab plane and 37.1 along c, with a harmonic mean of 24.2.", "The remaining notes are on the crystal's structure and ground state.", "The crystal lies 41 meV per atom above another structure of this formula, one from the Materials Project in space group P-6m2."]}, "run_times": {"this_property": ["r²SCAN+rVV10 single point with band energies (8 atoms, 432 k-points, bands at 48 k-points): 11 s on 4 vCPUs (AMD EPYC).", "r²SCAN+rVV10 single point with band energies, 6 runs (8 atoms, 432 k-points): from 9 s (bands at 132 k-points) to 13 s (bands at 735 k-points) on 16 vCPUs (AMD EPYC), summing to 71 s.", "BoltzTraP2, band interpolation and Boltzmann transport, 4 runs (8 atoms, 4 bands): from 6 s (48 irreducible k-points) to 8 s (735 irreducible k-points) on 4 vCPUs (Intel Xeon), summing to 28 s.", "Together these used 22 vCPU-minutes."]}}